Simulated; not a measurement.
{"step": "SiClOC(CH3)(CHC(CH3)(O))* → SiOC(CH3)(CHC(CH3)(O))* + Cl*", "face": "NiSi₂(111)", "about": "Part of a network of reactions for the thermal atomic layer deposition of NiSi2 on itself. The slab was cut from the crystal at rev-vdW-DF2's lattice (a = 5.437 Å), and is 10.9 Å thick, with its lowest 50% of atoms held and Si outermost. In rev-vdW-DF2 it had the lowest surface energy of 18 endings of 9 low-index faces that aren't polar, each in its smallest cell, at chemical potentials midway between those of the film's equilibria with its two neighbouring solids. In rev-vdW-DF2's tests of this slab with Cl, CO and an adatom, a finer k-mesh than the energies' moved an energy of adsorption by up to 0.02 eV (2.5%), a wider cell (where the site was the same) by 0.009 eV (1.1%), and more held layers by 0.01 eV (1.2%), where the percentages are of those energies' mean size.", "method": "Plane-wave PAW DFT in our DFT code. rev-vdW-DF2 made the structures and vibrations, from starts that learned potentials proposed, and r²SCAN+rVV10, optB88-vdW and RPBE are single points on those structures. optB88-vdW is close kin to rev-vdW-DF2, so their agreement shows little, and RPBE has no dispersion, so it binds large fragments too weakly. A star marks what is adsorbed. Each fragment is alone in its cell on a clean face, where a film that grows is crowded and rough. Energies are electronic, with no zero-point energy unless they say so. The slab is Ni36Si72, with its lowest 54 atoms held, in a cell of 1.15 nm² by 27.5 Å, with a dipole correction. Its k-mesh is 2×2 shifted for structures and 3×3 shifted for energies, which are extrapolated from a Gaussian smearing of 0.2 eV. Each energy had a search for lower electronic states. rev-vdW-DF2's also tested for a magnet, and the other methods have spin only where it found one. Wavenumbers are with the slab held still, so by the reduced mass the stretch of a bond to one of its atoms is too low, by up to about half where that atom is much the lighter. Reactants and products are each at their lowest found, and apart, from runs that aren't among those timed here. Atoms count as bonded within 1.22 times the sum of their covalent radii plus 0.1 Å, and hollows of different stacking aren't told apart.", "search": "The learned potential PET-MAD began 18 scans and 40 guesses with the bonds half made, and refined the lowest, which it also tried at 24 other places. Another learned potential climbed from 32 copies of the lowest tops. DFT tried 3 of the lowest paths, and a lower one may exist. Moves between sites and conformers are taken to be faster than the step. One calculator jumped between all these structures, which is the likely cause of any warning on its trajectory's energy.", "known_errors": ["Against 15 barriers of small molecules on Ru, Rh, Ir and NiAl, derived from measurements (three are those of functionals that match molecular beams, one of them RPBE), the mean absolute error was 0.41 eV (46% of the mean size) in rev-vdW-DF2, 0.50 (55%) in r²SCAN+rVV10, 0.35 (39%) in optB88-vdW and 0.16 (18%) in RPBE. On average rev-vdW-DF2 put the 7 from the gas 0.56 eV (77%) too low, the 5 splittings on the surface 0.29 eV (31%) too low and the 3 recombinations 0.28 eV (22%) too high. In rev-vdW-DF2, 29 differences between them of over 0.2 eV (0.87 on average) were 58% off, and 86% had the right sign. So rev-vdW-DF2 missed our pass mark (0.2 eV and 25%, with differences under 50% off and 85% right in sign). RPBE met it. Trends between faces are barely tested. No measured case had a halogen, a precursor or a large ligand, or was on Mo or a silicide.", "A random 162 steps were searched again on PET-MAD alone, about three times as hard and from another seed. In rev-vdW-DF2 its top was over 0.1 eV lower (about 14% of a typical barrier) in 24, and that much higher in 11. Only 10 of the lower ones were converged saddles that lead to the products, and those were at most 0.5 eV lower.", "As a test of the program alone, VASP made r²SCAN+rVV10 single points on the same structures for 1099 steps of smaller fragments without spin. Its barriers differed from our DFT code's by a mean 0.004 eV (0.6% of their mean size), and by at most 0.03."], "outcome": "The top is a saddle that was converged on DFT's forces, with a negative curvature along its mode. DFT relaxations from its two sides gave the structures before and after it. Those could stop at 0.05 eV/Å, so either may be a shelf and no true minimum.", "top_above_the_reactants_eV": {"rev-vdW-DF2": 0.68, "r²SCAN+rVV10": 0.85, "optB88-vdW": 0.67, "RPBE": 0.74, "range": "0.18 eV, 24% of their mean size (0.18 eV without RPBE)"}, "reaction_energy_eV": {"rev-vdW-DF2": -0.04, "r²SCAN+rVV10": 0.02, "optB88-vdW": -0.07, "RPBE": -0.1, "range": "0.12 eV, of values near zero (0.09 eV without RPBE)", "signs": "too near zero to tell"}, "rates": {"about": "By transition-state theory, at kT/h over the highest in free energy of the top and the two sides, with no tunnelling, diffusion or count of equivalent paths. Where two fragments meet, a constant is per site, and is to be multiplied by both coverages. The adsorbate's atoms vibrate harmonically on a rigid slab, with imaginary modes and those under 50 cm⁻¹ raised to that, which understates the entropy of what is loosely bound.", "°C": [200, 300, 400], "forward": {"rev-vdW-DF2_zero_point_change_to_the_top_eV": -0.03, "rev-vdW-DF2_prefactor_over_the_top_at_300_°C_per_s": "4.7e+12", "log10_rate_constant_per_s": {"rev-vdW-DF2": [5.8, 7.0, 7.9], "r²SCAN+rVV10": [3.9, 5.4, 6.5], "optB88-vdW": [5.9, 7.1, 8.0], "RPBE": [5.1, 6.4, 7.4], "range": [2.0, 1.7, 1.5], "range_without_RPBE": [2.0, 1.7, 1.5]}}, "backward": {"rev-vdW-DF2_zero_point_change_to_the_top_eV": -0.01, "rev-vdW-DF2_prefactor_over_the_top_at_300_°C_per_s": "2.5e+12", "log10_rate_constant_per_s": {"rev-vdW-DF2": [4.9, 6.2, 7.1], "r²SCAN+rVV10": [3.6, 5.2, 6.3], "optB88-vdW": [4.7, 6.0, 7.0], "RPBE": [3.6, 5.1, 6.2], "range": [1.3, 1.1, 0.9], "range_without_RPBE": [1.3, 1.0, 0.8]}}}, "in_rev-vdW-DF2": {"apart": {"SiClOC(CH3)(CHC(CH3)(O))*": "O to 1 Si; C to 1 Si; Si to 1 Ni and 2 Si", "SiOC(CH3)(CHC(CH3)(O))*": "O to 1 Si; C to 1 Si; Si to 1 Ni and 2 Si", "Cl*": "Cl to 1 Si"}, "along_the_path": {"before": {"eV_against_the_top_on_the_structures_mesh": -0.69, "parting_Si15–Cl16_Å": 2.08, "bonded": "O to 1 Si; C to 1 Si; Si to 1 Ni and 2 Si"}, "top": {"eV_against_the_top_on_the_structures_mesh": 0.0, "parting_Si15–Cl16_Å": 2.75, "bonded": "O to 1 Si; C to 1 Si; Si to 1 Ni and 2 Si; Cl to 1 Si"}, "after": {"eV_against_the_top_on_the_structures_mesh": -0.06, "parting_Si15–Cl16_Å": 3.17, "bonded": "O to 1 Si; C to 1 Si; Si to 1 Ni and 2 Si; Cl to 1 Si"}}, "at_the_top": {"bonds_to_the_slab_Å": {"O6–Si(s)": [1.7], "C9–Si(s)": [2.02], "Si15–Ni(s)": [2.32], "Si15–Si(s)": [2.37, 2.89], "Cl16–Si(s)": [2.22]}, "own_bonds_Å": {"C1–C5": 1.49, "C5–O6": 1.38, "C5–C7": 1.35, "C7–C9": 1.5, "C9–C10": 1.52, "C9–O14": 1.46, "O14–Si15": 1.64}, "bader_charge_e": -1.67, "bader_charges_e": {"C1": 0.03, "C5": 0.5, "O6": -1.35, "C7": -0.02, "C9": -0.07, "C10": 0.02, "O14": -1.3, "Si15": 1.09, "Cl16": -0.68}, "work_function_eV": {"clean": 4.74, "with_it": 4.56}, "d_band_centre_of_the_bonded_atoms_when_clean_eV": -2.67, "largest_move_of_a_slab_atom_Å": 0.16, "wavenumbers_cm-1": "54i 72 75 92 102 133 155 168 181 216 220 248 262 282 305 340 349 429 474 506 590 633 686 791 883 896 944 1002 1016 1022 1054 1150 1166 1303 1352 1359 1406 1417 1421 1430 1607 2917 2931 2973 3000 3013 3036 3063", "structure_Å": "C1 0.00 0.00 3.09; H2 -0.13 0.88 3.74; H3 0.74 0.28 2.32; H4 0.41 -0.83 3.69; C5 -1.30 -0.36 2.46; O6 -1.86 0.65 1.72; C7 -1.90 -1.57 2.61; H8 -1.35 -2.29 3.23; C9 -3.23 -2.04 2.13; C10 -3.62 -3.35 2.81; H11 -3.68 -3.18 3.90; H12 -2.87 -4.12 2.61; H13 -4.59 -3.71 2.45; O14 -4.24 -1.04 2.49; Si15 -5.53 -0.59 1.58; Cl16 -7.45 -2.43 2.29; Si(s) -1.56 0.99 0.09; Si(s) -3.33 -2.26 0.13; Ni(s) -5.33 -1.21 -0.64; Si(s) -7.29 -2.32 0.08; Si(s) -5.36 1.21 0.05"}}, "run_times": ["a search for a fragment's poses with the learned potential PET-MAD (124 atoms): 1,183 s on 16 vCPUs (AMD EPYC).", "a search for a step's saddles with the learned potential PET-MAD (124 atoms): 905 s on 16 vCPUs (Intel Xeon).", "rev-vdW-DF2 search for a saddle and its ends in our DFT code, with the learned potential PET-MAD choosing the steps (124 atoms): 694 s on 16 vCPUs (AMD EPYC).", "rev-vdW-DF2 relaxation of a slab in our DFT code (108 atoms): 33 s on 16 vCPUs (AMD EPYC).", "rev-vdW-DF2 single point on a slab in our DFT code, with a search for lower electronic states, 3 runs (108 to 124 atoms): 26 to 813 s each on 16 vCPUs (AMD EPYC, Intel Xeon).", "r²SCAN+rVV10 single point on a slab in our DFT code, with a search for lower electronic states, 2 runs (108 to 124 atoms): 128 to 207 s each on 16 vCPUs (AMD EPYC).", "optB88-vdW single point on a slab in our DFT code, with a search for lower electronic states, 2 runs (108 to 124 atoms): 47 to 182 s each on 16 vCPUs (AMD EPYC, Intel Xeon).", "RPBE single point on a slab in our DFT code, with a search for lower electronic states, 2 runs (108 to 124 atoms): 45 to 46 s each on 16 vCPUs (AMD EPYC).", "searches for saddles and their ends with a learned potential, and not DFT (124 atoms): 22 s on one shared H100.", "rev-vdW-DF2 force constants of an adsorbate by finite differences in our DFT code, 3 runs (124 atoms): 486 to 1,942 s each on 16 vCPUs (AMD EPYC, Intel Xeon)."]}